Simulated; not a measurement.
{"formula": "BaZr(BO3)2", "space_group": "R-3", "property": "orbital make-up of the electronic states", "method": {"name": "r²SCAN, with Löwdin's projections of the states", "program": "our DFT code", "known_error": "In our tests on 61 crystals, our DFT code and VASP agreed within 0.05 eV on a centre and 1 point on a share nine times in ten, but another choice of orbitals often changes a share by 10 to 60% of itself, and typically moves a centre by 0.1 eV, or by 0.3 for an early metal's d and 0.7 for a metal's p."}, "notes": ["Our DFT code projects the states on free atoms' orbitals, made orthogonal by Löwdin's method, and our own script averages over energy, so counts and shares are approximate.", "A shell's centre is the mean energy of the middle 80% of its filled states, over all its element's atoms, and its marks are the means around their 10% and 90% points. Its count includes its share of the bonds, so a formally empty shell has one too.", "What a shell has below the lowest energy that is counted, as in the 2s bands of N, O and F, is left out, so its count can be short.", "Energies are from the valence-band top, and states are counted down to −12 eV, or −17 for Ba 5p. A shell may have gaps between its marks, so its centre is a mean and needn't be a level. Weight in a distant band can pull a mark far out, and the centre too.", "The shares of the highest filled and the lowest empty state are means over any states that are degenerate with them. Those within 0.3 eV can differ, since a flatter band nearby can outweigh that state.", "The rest of the states lies in shells that aren't named, such as most elements' outer s, or in no orbital, as between the atoms. Most metals' empty p shells aren't projected on, so their neighbours' counts and shares take in part of that weight.", "The empty d shell of Ba is projected on for the shares, and not for the counts.", "The d shell of Ba is wide enough to take in part of the neighbours' states, so its weight in the filled states can be too high.", "These states are calculated without spin–orbit coupling, which would split Ba 5p.", "The remaining notes are on the crystal's structure and ground state.", "The gap in r²SCAN is typically 20 to 30% too narrow, by our tests."], "values": {"filled_shells": {"Ba 5p": {"electrons_per_atom": 5.9, "centre_eV": -10.54, "lower_mark_eV": -10.6, "upper_mark_eV": -9.8}, "Zr 4d": {"electrons_per_atom": 1.8, "centre_eV": -3.66, "lower_mark_eV": -6.3, "upper_mark_eV": -1.4}, "B 2p": {"electrons_per_atom": 1.0, "centre_eV": -4.31, "lower_mark_eV": -5.4, "upper_mark_eV": -3.1}, "O 2p": {"electrons_per_atom": 5.0, "centre_eV": -2.65, "lower_mark_eV": -5.6, "upper_mark_eV": -0.6}}, "shares_within_0.3_eV_of_the_valence_band_top_percent": {"O 2p": 96, "Ba 5d": 1, "Zr 4d": 1, "the rest": 2}, "shares_within_0.3_eV_of_the_conduction_band_bottom_percent": {"Zr 4d": 78, "B 2p": 12, "O 2p": 5, "Ba 5d": 2, "the rest": 3}, "shares_of_the_highest_filled_state_percent": {"O 2p": 96, "Zr 4d": 2, "the rest": 2}, "shares_of_the_lowest_empty_state_percent": {"Zr 4d": 75, "B 2p": 19, "O 2p": 3, "the rest": 3}}, "structure": {"cell": {"a": 5.182, "c": 16.957}, "sites": [["Ba", "3a", 0, 0, 0], ["Zr", "3b", 0, 0, 0.5], ["B", "6c", 0, 0, 0.2384], ["O", "18f", 0.0345, 0.4619, 0.9066]], "relaxed_in": "r²SCAN", "starting_structure": "a calculated one from the Alexandria database"}, "ground_state": {"method": "r²SCAN", "program": "our DFT code", "energy_above_hull_meV_per_atom": 0, "magnetic_order": "none"}, "notes_on_the_results": {"notes": ["The highest energy at which Ba 5p holds most of the states is −10.49 eV, and the next band begins 3.85 eV above that."]}, "run_times": {"this_property": ["Our DFT code, r²SCAN single point with density of states, 2 runs (10 atoms, 6×6×6 k-mesh, 13×13×13 k-mesh for the density of states): 15 to 23 s each on 16 vCPUs (AMD EPYC).", "Of these, the runs added for the analysis of the shells (methods run: r²SCAN) used 4.0 vCPU-minutes.", "Of these, the runs added for the analysis of the band edges (methods run: r²SCAN) used 6.1 vCPU-minutes.", "A calculation may also rest on runs that weren't added for it."]}}